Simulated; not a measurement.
{"formula": "Zr2Mo3Co", "space_group": "R-3m", "property": "altermagnetism and spin splitting", "method": {"name": "r²SCAN", "program": "dft", "known_error": "Its classing of a given order agreed with a second analysis for all 137 antiferromagnets in our tests, so it is as sure as the calculated order and structure."}, "notes": ["The remaining notes are on the crystal's structure and ground state.", "r²SCAN puts the magnetic metals Cr, Fe and Co too low in energy beside many of their compounds, so one that has been made can seem unstable, most of all where that element is among its competing phases.", "r²SCAN can give a metal moments that are too large, or that the real one lacks, and can choose the wrong order."], "caution": "The crystal's structure or ground state is in some doubt; see the notes after the results.", "values": {"is_altermagnet": false, "largest_spin_moment_within_a_sphere_μB": 1.57}, "structure": {"cell": {"a": 5.205, "c": 13.212}, "sites": [["Zr", "6c", 0, 0, 0.3739], ["Mo", "9d", 0.5, 0, 0.5], ["Co", "3a", 0, 0, 0]], "relaxed_in": "r²SCAN", "starting_structure": "a calculated one from the Alexandria database"}, "ground_state": {"method": "r²SCAN", "program": "dft", "energy_above_hull_meV_per_atom": 83, "magnetic_order": "antiferromagnetic"}, "notes_on_the_results": {"notes": ["In the calculated order, spins are opposed in 2/3 of the Co–Co pairs at 5.20 Å and in 1/3 at 5.33 Å. The real crystal's pattern can be another.", "It isn't an altermagnet, since a translation takes one spin's atoms to the other's, which makes the two spins' bands the same at every k-point. None of the orders that were searched is one.", "The remaining notes are on the crystal's structure and ground state.", "Another structure of this formula, one from the Materials Project in space group P6_3/mmc, lies 6 meV per atom below the crystal.", "In its magnetic order, a distortion strains the crystal by up to 0.3%, which is averaged out in the structure that is given."]}}